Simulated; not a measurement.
{"formula": "Ta12O29(PO4)", "space_group": "C2", "property": "band gap", "method": {"name": "HSE06, without phonons or spin–orbit coupling", "program": "dft", "known_error": "In our tests HSE06 left no gap in two magnets that are measured to have one of about 1 eV or more."}, "notes": ["The calculation keeps the crystal's symmetry, so it could miss a gap that needs orbitals or charges to order, or atoms to pair.", "The remaining notes are on the crystal's structure and ground state.", "Without a U, r²SCAN can turn an insulating oxide or halide with moments into a metal.", "r²SCAN can give a metal moments that are too large, or that the real one lacks, and can choose the wrong order."], "caution": "The crystal's structure or ground state is in some doubt; see the notes after the results.", "values": {"band_gap_eV": 0.0, "sizes_of_the_largest_moments_within_atomic_spheres_μB": {"O": 0.44}}, "structure": {"cell": {"a": 22.115, "b": 3.844, "c": 17.607, "beta": 123.43}, "sites": [["Ta", "4c", 0.0415, 0.0031, 0.2907], ["Ta", "4c", 0.0842, 0.0078, 0.6241], ["Ta", "4c", 0.1251, 0.0144, 0.9572], ["Ta", "4c", 0.1246, 0.5087, 0.2177], ["Ta", "4c", 0.2088, 1, 0.5367], ["Ta", "4c", 0.2497, 0.0196, 0.8698], ["P", "2a", 0, 0.2626, 0], ["O", "2b", 0, 0.0089, 0.5], ["O", "4c", 0.022, 0.0056, 0.6729], ["O", "4c", 0.0331, 0.4789, 0.0876], ["O", "4c", 0.046, 0.0052, 0.842], ["O", "4c", 0.052, 0.5027, 0.2699], ["O", "4c", 0.0618, 0.044, 0.0082], ["O", "4c", 0.0833, 0.5078, 0.6223], ["O", "4c", 0.1045, 1.0007, 0.2255], ["O", "4c", 0.1262, 0.999, 0.408], ["O", "4c", 0.1468, 0.5226, 0.992], ["O", "4c", 0.1497, 0.0048, 0.5793], ["O", "4c", 0.1718, 0.0126, 0.7516], ["O", "4c", 0.1819, 0.5199, 0.1731], ["O", "4c", 0.1934, 0.0289, 0.9214], ["O", "4c", 0.2029, 0.4933, 0.342], ["O", "4c", 0.2235, 0.4988, 0.5221], ["O", "4c", 0.2247, 0.0211, 0.1007]], "relaxed_in": "r²SCAN", "starting_structure": "a guess, made by putting other elements into another crystal's structure, and relaxing or resizing it with learned potentials"}, "ground_state": {"method": "r²SCAN", "program": "dft", "energy_above_hull_meV_per_atom": 25, "band_gap_eV": 0.0, "band_gap_with_spin_orbit_eV": 0.0, "magnetic_order": "ferromagnetic", "kind_of_order_is_decided_in_this_method": false}, "notes_on_the_results": {"notes": ["It isn't counted as a half-metal in HSE06: the majority spin has a gap of 4.19 eV, but the Fermi level lies at or beyond its lower edge.", "The remaining notes are on the crystal's structure and ground state.", "The magnetic order is undecided, since the lowest states are too close to rank with confidence.", "The ground state's Fermi level lies about 0.4 eV below a gap of about 2.8 eV, with 1 hole between them for every 46 atoms. A functional without exact exchange, or a high symmetry, can spread out a carrier that the real crystal traps."]}, "run_times": {"this_property": ["HSE06 single point with band energies (46 atoms, 24 k-points, bands at 8 k-points, spin-polarised): 4.3 min on 32 vCPUs (AMD EPYC).", "PBEsol+U single point (46 atoms, 5 k-points, spin-polarised): 29 s on 4 vCPUs (AMD EPYC).", "HSE06 single point (46 atoms, 24 k-points, spin-polarised): 2.4 min on 32 vCPUs (AMD EPYC).", "Together these used 3.6 vCPU-hours."]}}